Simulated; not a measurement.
{"property": "migration barrier, by several methods", "host": "Al2O3", "host_structure": "corundum", "defect": "interstitial Cu", "charge": 2, "unpaired_electrons": 1, "definition": "The highest point of the lowest path that was found on which the guest can travel without end in at least one direction, counted from the defect's lowest form (a form is a relaxed local minimum), at a fixed charge and spin. As for diffusion in equilibrium, the path needn't pass through that form, though a guest that starts there has to get out of it first. The guest may take a host atom's site while that atom stays beside it (within 3.3 Å for the lowest form, unless the path has a lower one, and about 4.7 Å on the way, or 0.3 Å more in the larger cell). It leaves out the energy to form the defect, and any trapping at others. That path is r²SCAN's, for travel in all three dimensions. A rough first look in r²SCAN tried the charges +2, +1 and 0. This one was taken as the lowest of those over part of the gap. It needn't be the stable one at a given Fermi level.", "in_every_method": "The structures are r²SCAN's, in fixed supercells on the host's r²SCAN lattice, and the other methods' values are at those. A method shares the doubts of those that it builds on. There is no zero-point, thermal or spin–orbit term, and the two functionals have no added dispersion term. The number of unpaired electrons is held. A charged cell has a uniform background, and no correction, which would nearly cancel in a barrier.", "check_against_measurements": "The only measured barriers of interstitials in oxides were of H, Li and He in TiO₂, SnO₂ and In₂O₃. The methods agreed far better with each other than with those. The search can miss a lower form or path, which no later method would mend, and a measured barrier can include trapping or be along a harder direction.", "methods": [{"method": "r²SCAN", "program": "dft", "how": "Plane-wave PAW DFT, on the host's r²SCAN lattice, with the supercell fixed and all atoms free. Forms were relaxed from many starts and joined by climbing-image elastic bands, in r²SCAN at 420 eV, in 80 sites with one mean-value k-point. The search then went on from its low forms and hops in 270 sites with the Γ point. In all it took 87 relaxations and 63 bands in r²SCAN. r²SCAN's barrier is from single points on the deciding structures, at 520 eV with one mean-value k-point. Those runs were made earlier, and aren't among the times below.", "known_error": "It missed 5 measured barriers in oxides by 0.42 eV on average (at worst 1.16 too low).", "barrier_eV": 2.09}, {"method": "HSE06", "program": "dft", "how": "r²SCAN's value, plus the change from r²SCAN to HSE06 in self-consistent single points, in 80 sites at 520 eV with one mean-value k-point.", "known_error": "It missed 5 measured barriers in oxides by 0.44 eV on average (at worst 1.17 too low).", "barrier_eV": 2.06}, {"method": "RPA+ on r²SCAN's orbitals", "program": "dft", "how": "r²SCAN's value, plus the change from r²SCAN to exact exchange with random-phase correlation and a local short-range correction, evaluated once on r²SCAN's orbitals. That is for the whole cell of 80 sites at 500 eV, without the cores' correlation, at the one k-point (½, ½, 0).", "known_error": "It missed 5 measured barriers in oxides by 0.47 eV on average (at worst 1.16 too low). Another k-point moved its change by up to 0.24 eV in a test with a small gap, and by 0.03 or less in four others.", "barrier_eV": 2.24, "each_run_with_its_scf": ["8.0 minutes on 32 vCPUs, with 18 GiB", "8.4 minutes on 32 vCPUs, with 18 GiB"]}, {"method": "RPA+ on HSE06's orbitals", "program": "dft", "how": "HSE06's value, plus the change from HSE06 to exact exchange with random-phase correlation and a local short-range correction, evaluated once on HSE06's orbitals. That is for the whole cell of 80 sites at 500 eV, without the cores' correlation, at the one k-point (½, ½, 0).", "known_error": "It missed 5 measured barriers in oxides by 0.47 eV on average (at worst 1.16 too low). Other k-points moved its change by up to 0.05 eV in five hops in Si and Ge.", "barrier_eV": 2.23, "each_run_with_its_scf": ["11.6 minutes on 32 vCPUs, with 26 GiB", "11.1 minutes on 32 vCPUs, with 26 GiB"]}, {"method": "CCSD(T) embedded in RPA+", "program": "dft", "how": "The value in RPA+ on HSE06's orbitals, plus the change when coupled cluster with singles, doubles and perturbative triples replaces it for a region around the defect, in the same cell and at the same k-point. It keeps about 8 to 11 virtual natural orbitals for each occupied one, with an MP2 correction for more. The rest of the crystal stays in RPA+.", "known_error": "It missed 5 measured barriers in oxides by 0.46 eV on average (at worst 1.13 too low). A larger region or more virtual orbitals moved it by up to 0.03 eV in five simple closed-shell hops.", "why_null": "It wasn't run, since a region of whole shells, with all the nearest neighbours of the atoms that change, would have over about 33 occupied orbitals, the limit that was set for these machines' memory.", "barrier_eV": null}], "structures": {"about": "r²SCAN's places in the smaller cell, in Å, of the atoms near the change, at the minimum and then at the saddle, where like atoms are paired by nearness. The saddle needn't lie beside the minimum, so the arrows needn't show a single hop, and an atom's periodic image may be nearer to the guest than the place that is shown.", "unit_cell_ang": [[4.759, 0.0, 0.0], [-2.379, 4.121, 0.0], [0.0, 0.0, 12.995]], "supercell_ang": [[4.759, 8.242, 0.0], [-4.759, 8.242, 0.0], [0.0, -5.495, 8.663]], "atoms": ["Cu 0.00 0.00 0.00 → -0.75 0.45 0.07", "Al -2.44 1.41 -0.25 → -2.45 1.41 -1.85", "O -1.66 0.06 1.15 → -1.68 -0.20 1.42", "O -0.77 1.47 -1.14 → -0.70 1.51 -1.35", "O -3.31 2.77 -1.08 → -3.30 2.79 -1.13", "O -3.08 -0.12 -1.07 → -3.11 -0.11 -1.12", "O -0.84 -1.34 -1.08 → -0.89 -1.27 -1.06", "O 0.84 1.34 1.08 → 0.81 1.33 1.04", "O -3.84 1.37 1.08 → -3.90 1.35 1.19", "O -4.02 1.26 -3.25 → -3.88 1.31 -3.15", "O -1.65 2.61 1.07 → -1.55 2.61 1.15", "O 0.77 -1.47 1.14 → 0.73 -1.49 1.13", "O 1.66 -0.07 -1.15 → 1.65 -0.08 -1.13", "O -1.66 2.85 -3.24 → -1.69 2.73 -3.19", "O -1.47 -0.02 -3.31 → -1.55 0.07 -3.20", "Al -0.02 -0.02 2.24 → 0.04 -0.13 2.19", "Al 0.02 0.02 -2.24 → 0.11 -0.03 -2.15", "Al -2.39 1.38 -4.11 → -2.37 1.36 -4.33", "Al -0.01 2.82 0.23 → -0.02 2.87 0.27", "Al -2.44 -1.40 0.28 → -2.47 -1.42 0.29", "Al -2.39 1.37 2.42 → -2.41 1.35 2.28", "Al -4.76 2.74 0.24 → -4.65 2.65 0.26", "Al -4.75 0.01 -1.92 → -4.81 -0.02 -1.91", "Al -2.39 4.13 -1.92 → -2.40 4.20 -1.90", "Al -4.75 2.75 -2.42 → -4.80 2.82 -2.40", "Al 0.01 -2.82 -0.23 → 0.00 -2.78 -0.22", "Al 2.44 1.40 -0.28 → 2.40 1.38 -0.27", "Al 2.44 -1.41 0.25 → 2.36 -1.38 0.27", "Al -2.39 -1.37 -2.42 → -2.41 -1.41 -2.41", "Al 0.00 2.77 -2.43 → 0.08 2.77 -2.47", "O -5.46 1.49 -1.09 → -5.47 1.49 -1.10", "O -0.73 4.01 -1.08 → -0.73 4.02 -1.10", "O 3.08 0.12 1.07 → 3.06 0.11 1.09", "O 1.65 -2.61 -1.07 → 1.62 -2.59 -1.07", "O 1.44 2.73 -1.08 → 1.44 2.75 -1.08", "O -1.44 -2.73 1.08 → -1.44 -2.77 1.05"]}, "run_times": ["r²SCAN single point, in the DFT code, 2 runs (81 atoms): 11 to 12 s each on 16 vCPUs (AMD EPYC).", "HSE06 single point, in the DFT code, 2 runs (81 atoms): 55 to 57 s each on 16 vCPUs (AMD EPYC).", "RPA+ single point on r²SCAN's orbitals, in the DFT code, 2 runs (81 atoms): 482 to 504 s each on 32 vCPUs (AMD EPYC).", "RPA+ single point on HSE06's orbitals, in the DFT code, 2 runs (81 atoms): 670 to 695 s each on 32 vCPUs (AMD EPYC)."]}